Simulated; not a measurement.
{"formula": "SnSiF6", "space_group": "Fm-3m", "property": "band gap under pressure", "method": {"name": "r²SCAN, from cells of slightly less and more volume with the shape and atoms relaxed, at 0 K", "program": "dft", "known_error": "In our tests of r²SCAN on nine mostly stiff crystals without moments, the gap's dE/d ln V was on average 1.0 eV from the measured one and its dE/dP 7 meV per GPa, though a soft crystal's error per GPa can be many times that."}, "notes": ["The slopes leave out spin–orbit coupling, which can change them.", "The remaining notes are on the crystal's structure and ground state.", "The gap of a halide in r²SCAN is typically 25 to 35% too narrow, by our tests."], "caution": "The crystal's structure or ground state is in some doubt; see the notes after the results.", "values": {"gap_slope_with_pressure_meV_per_GPa": -57.4, "gap_slope_with_log_volume_eV": 3.49, "least_direct_gap_slope_with_log_volume_eV": 3.07, "hydrostatic_bulk_modulus_GPa": 60.9}, "structure": {"cell": {"a": 8.188}, "sites": [["Sn", "4a", 0, 0, 0], ["Si", "4b", 0.5, 0.5, 0.5], ["F", "24e", 0.293, 0, 0]], "relaxed_in": "r²SCAN", "starting_structure": "a calculated one from the Alexandria database"}, "ground_state": {"method": "r²SCAN", "program": "dft", "energy_above_hull_meV_per_atom": 58, "band_gap_eV": 5.32, "band_gap_with_spin_orbit_eV": 5.25, "magnetic_order": "none"}, "notes_on_the_results": {"notes": ["With 2% less and more volume (steps of 0.02 in ln V), and the shape and atoms relaxed, the pressure changes by +1.29 and −1.15 GPa, which is a bulk modulus of 60.9 GPa.", "The r²SCAN gap changes by −73 meV when squeezed and by +67 meV when stretched, so dE/d ln V is 3.49 eV and dE/dP is −57.4 meV per GPa.", "The least direct gap changes by −65 meV when squeezed and by +58 meV when stretched, so its dE/d ln V is 3.07 eV and its dE/dP is −50.4 meV per GPa.", "The remaining notes are on the crystal's structure and ground state.", "The crystal lies 58 meV per atom above another structure of this formula, one built by analogy with a form of SnGeF₆, in space group C2/c."]}, "run_times": {"this_property": ["r²SCAN relaxation in a fixed cell, 3 runs (8 atoms, 7×7×7 k-mesh): from 8 s (1 step) to 14 s (3 steps) on 4 vCPUs (Intel Xeon), summing to 36 s.", "r²SCAN single point with band energies, 3 runs (8 atoms, 4×4×4 k-mesh, bands at 24 k-points): 7 s each on 4 vCPUs (Intel Xeon), summing to 21 s.", "Together these used 3.8 vCPU-minutes."]}}